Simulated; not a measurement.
{"material": "amorphous Si₇₈Al₂₂ oxynitride with 62% N", "family": "silicate glasses and oxynitrides", "design": {"base": "Si", "second": "Al", "second_percent": 22, "third": null, "third_percent": 0, "fourth": null, "fourth_percent": 0, "nitrogen": 62}, "nominal_atomic_percent": {"Al": 9.01, "N": 36.62, "O": 22.44, "Si": 31.93}, "method": "One cell of this glass, which learned potentials quenched from the melt and DFT then relaxed. One cell's values scatter about the glass's. Springs kept the hot anions from pairing. So fast a quench leaves more disorder than a real glass has, and the composition may really crystallise or unmix. VASP then calculated the cells in r²SCAN+rVV10 at one k-point, without spin. A cell counts as relaxed if no force is over 0.15 eV/Å. A learned potential proposes how the ions follow a strain or a field, and directions in which it slides are pinned. That can leave one cell's modulus a fifth too high. The moduli are Voigt's averages, an upper bound. Neighbours are counted within 1.32 times the cation's usual distance to its three nearest anions, and their means are over the cations. The mean bond length averages each kind of bond's median. The formation energy is from the elements' crystals and molecules, whose runs had their own cutoff and k-meshes, with no correction. The electrons' responses are plain r²SCAN's. The spectrum is of independent electrons on a finer mesh, with the empty bands raised by HSE06's shift. Tauc's line is fitted where α is 30,000 to 200,000 per cm, and no gap is given where it ends well below the cells' lowest transitions. The index is at 633 nm, from ε∞ in a finite field, with that spectrum's dispersion.", "check_against_measurements": {"summary": "Against measurements on dense films and bulk glasses of oxides and oxynitrides, this method's mean error, and its root-mean-square error in a change, were: density 1% low and 5% (45 cases); Young's modulus 18% low and 21% (29 cases); index 1% high and 3% (34 cases); dielectric constant κ 3% low and 37% (76 cases); Tauc gap 13% low and 23% (31 cases, and 1 with no value). Over amorphous materials of all sorts, they were 1% high and 2% for 50 bond lengths, and 1% high and 13% for 53 coordination numbers. No formation energy or thermal conductivity was compared.", "properties": {"density": {"bar": "met", "least_change_taken_as_resolved": "12%"}, "Young's modulus": {"bar": "missed, with an error in a change of 21% (23% among films), against a bar of 11% and 64% for predicting no change", "least_change_taken_as_resolved": "26%"}, "refractive index": {"bar": "missed, with an error in a change of 4.1% among films, against a bar of 3.5% and 19% for predicting no change", "least_change_taken_as_resolved": "7%"}, "dielectric constant κ": {"bar": "missed, with an error in a change of 37% (45% among films), against a bar of 15% and 90% for predicting no change", "least_change_taken_as_resolved": "45%"}, "Tauc gap": {"bar": "missed, with an error in a change of 23%, against a bar of 9% and 39% for predicting no change", "least_change_taken_as_resolved": "26%"}, "mean bond length": {"bar": "missed, with an error in a change of 2.7% among films, against a bar of 2% and 22% for predicting no change", "least_change_taken_as_resolved": "4%"}, "mean coordination number": {"bar": "missed, with an error in a change of 13% (15% among films), against a bar of 10% and 69% for predicting no change", "least_change_taken_as_resolved": "17%"}}}, "atoms_in_the_cell": {"Al": 9, "N": 37, "O": 24, "Si": 33}, "density_g_per_cm3": 2.86, "youngs_modulus_gpa": 184.438, "mean_coordination": 4.024, "mean_bond_length_angstrom": 1.739, "formation_energy_ev_per_atom": -1.744, "static_dielectric_constant": 7.001, "refractive_index": 1.844, "tauc_gap_ev": 4.932, "bulk_modulus_gpa": 124.213, "shear_modulus_gpa": 73.627, "electronic_dielectric_constant": 3.323, "hse06_gap_between_levels_at_gamma_ev": 4.398, "failures": [], "structure_from_the_learned_potential": {"cubic_cell_side_angstrom": 10.648, "positions_angstrom": {"Al": [[10.647, 6.159, 9.31], [2.56, 7.95, 9.787], [5.323, 4.143, 6.677], [0.977, 6.511, 4.796], [9.453, 1.017, 3.615], [4.955, 4.189, 0.146], [2.732, 0.337, 4.243], [0.86, 3.063, 5.555], [4.367, 7.2, 7.109]], "N": [[3.464, 4.526, 7.089], [2.558, 1.758, 3.099], [6.483, 5.679, 3.159], [6.635, 7.833, 4.616], [5.781, 6.017, 6.84], [7.881, 7.994, 6.922], [4.929, 10.515, 8.292], [2.684, 6.891, 5.482], [9.456, 5.921, 7.826], [3.675, 5.337, 2.66], [6.389, 9.703, 0.197], [7.886, 1.547, 4.664], [3.104, 9.343, 3.523], [10.458, 1.378, 1.889], [0.117, 8.642, 1.325], [1.185, 6.539, 3.008], [2.561, 7.165, 0.786], [3.67, 0.735, 5.858], [8.338, 5.871, 5.444], [7.924, 7.993, 2.123], [3.376, 6.895, 8.572], [1.786, 4.567, 4.745], [10.509, 7.68, 5.653], [7.764, 10.36, 8.549], [0.926, 3.952, 2.225], [4.422, 8.677, 5.974], [5.03, 7.917, 2.179], [3.825, 2.934, 0.937], [6.539, 10.306, 6.196], [10.342, 0.075, 9.738], [5.887, 2.247, 6.72], [9.783, 9.821, 3.846], [5.337, 2.917, 3.191], [4.656, 0.431, 1.789], [7.289, 1.725, 1.778], [1.541, 9.886, 5.463], [10.623, 5.992, 0.516]], "O": [[6.164, 1.336, 10.137], [8.932, 1.975, 10.135], [1.316, 1.795, 6.641], [1.263, 5.183, 8.664], [7.916, 3.679, 3.585], [2.212, 10.264, 7.999], [8.8, 1.716, 7.445], [0.658, 7.997, 9.417], [5.67, 10.014, 3.728], [8.719, 10.116, 1.344], [9.484, 10.019, 6.493], [6.654, 3.769, 10.6], [8.802, 8.38, 10.112], [9.385, 5.587, 2.933], [3.168, 9.541, 10.199], [3.224, 1.543, 9.341], [5.005, 5.878, 0.456], [10.176, 3.931, 6.116], [9.037, 3.822, 1.063], [4.599, 4.629, 4.964], [3.409, 4.153, 9.617], [1.132, 2.427, 10.464], [7.657, 3.788, 6.703], [0.192, 2.083, 4.202]], "Si": [[2.842, 5.282, 8.477], [3.002, 8.546, 5.06], [7.584, 2.147, 6.319], [5.153, 0.692, 6.728], [7.834, 2.883, 0.552], [9.277, 7.096, 6.611], [7.788, 8.903, 0.656], [10.496, 9.368, 5.334], [1.998, 5.029, 3.033], [4.53, 9.514, 2.635], [9.0, 0.833, 8.818], [10.15, 4.847, 1.643], [6.51, 7.416, 2.947], [2.753, 2.73, 10.299], [8.969, 4.727, 6.702], [6.151, 0.632, 0.992], [2.159, 0.434, 6.624], [10.324, 9.027, 10.307], [8.058, 5.246, 3.762], [6.268, 10.539, 9.321], [6.991, 2.357, 3.395], [4.014, 6.646, 1.47], [5.078, 4.642, 3.379], [0.976, 2.313, 2.713], [9.439, 9.045, 2.392], [10.532, 1.411, 0.219], [5.81, 9.218, 5.133], [3.393, 10.616, 9.056], [0.986, 7.13, 1.427], [4.063, 2.003, 2.3], [7.912, 9.678, 6.969], [6.932, 6.849, 5.98], [3.133, 5.208, 5.597]]}}, "structure_relaxed_by_dft": {"cubic_cell_side_angstrom": 10.635, "positions_angstrom": {"Al": [[10.626, 6.147, 9.311], [2.565, 7.941, 9.777], [5.348, 4.147, 6.688], [1.009, 6.493, 4.826], [9.446, 1.001, 3.619], [4.953, 4.183, 0.103], [2.717, 0.343, 4.234], [0.839, 3.054, 5.563], [4.305, 7.177, 7.049]], "N": [[3.472, 4.518, 7.088], [2.554, 1.759, 3.089], [6.469, 5.675, 3.169], [6.633, 7.833, 4.61], [5.751, 6.026, 6.817], [7.889, 7.99, 6.905], [4.92, 10.499, 8.276], [2.724, 6.873, 5.5], [9.427, 5.906, 7.838], [3.669, 5.338, 2.679], [6.378, 9.683, 0.187], [7.878, 1.538, 4.65], [3.102, 9.337, 3.515], [10.438, 1.366, 1.893], [0.123, 8.641, 1.327], [1.189, 6.541, 3.03], [2.562, 7.151, 0.789], [3.65, 0.735, 5.854], [8.328, 5.862, 5.446], [7.912, 7.991, 2.12], [3.362, 6.891, 8.551], [1.776, 4.555, 4.752], [10.528, 7.66, 5.679], [7.76, 10.356, 8.534], [0.909, 3.948, 2.23], [4.428, 8.678, 5.955], [5.024, 7.908, 2.175], [3.824, 2.936, 0.926], [6.541, 10.31, 6.183], [10.327, 0.077, 9.731], [5.873, 2.247, 6.706], [9.768, 9.791, 3.854], [5.339, 2.906, 3.17], [4.655, 0.435, 1.774], [7.286, 1.731, 1.761], [1.541, 9.867, 5.453], [10.614, 5.994, 0.528]], "O": [[6.169, 1.337, 10.111], [8.927, 1.992, 10.099], [1.287, 1.784, 6.651], [1.252, 5.163, 8.658], [7.905, 3.68, 3.601], [2.207, 10.242, 7.992], [8.79, 1.728, 7.427], [0.669, 7.978, 9.408], [5.664, 10.009, 3.712], [8.706, 10.111, 1.336], [9.492, 10.009, 6.499], [6.653, 3.773, 10.535], [8.799, 8.373, 10.087], [9.364, 5.589, 2.924], [3.166, 9.534, 10.199], [3.209, 1.542, 9.324], [5.0, 5.859, 0.464], [10.127, 3.899, 6.118], [9.016, 3.818, 1.055], [4.604, 4.58, 4.962], [3.401, 4.155, 9.603], [1.12, 2.442, 10.447], [7.613, 3.794, 6.723], [0.196, 2.069, 4.202]], "Si": [[2.832, 5.279, 8.464], [3.01, 8.546, 5.048], [7.567, 2.143, 6.301], [5.141, 0.7, 6.716], [7.819, 2.879, 0.529], [9.277, 7.083, 6.615], [7.777, 8.889, 0.646], [10.489, 9.344, 5.338], [1.988, 5.019, 3.031], [4.522, 9.51, 2.615], [8.999, 0.834, 8.794], [10.126, 4.842, 1.639], [6.502, 7.41, 2.944], [2.746, 2.734, 10.283], [8.94, 4.72, 6.71], [6.153, 0.628, 0.983], [2.142, 0.429, 6.618], [10.321, 9.015, 10.296], [8.046, 5.247, 3.763], [6.264, 10.52, 9.298], [6.99, 2.351, 3.387], [4.011, 6.636, 1.476], [5.079, 4.626, 3.374], [0.971, 2.304, 2.708], [9.424, 9.033, 2.39], [10.518, 1.41, 0.224], [5.814, 9.222, 5.119], [3.392, 10.601, 9.046], [0.991, 7.129, 1.441], [4.06, 2.005, 2.288], [7.91, 9.672, 6.961], [6.918, 6.848, 5.977], [3.144, 5.17, 5.587]]}}, "run_times": ["melt and quench on the learned potential PET-MAD-S 1.6 (with VASP's single points, to correct its pressure), 6 runs (98 to 103 atoms): 5,755 to 8,914 s each on 4 vCPUs (AMD EPYC).", "r²SCAN+rVV10 relaxation in VASP, 6 runs (98 to 103 atoms): 141 to 464 s each on 16 vCPUs (AMD EPYC, Intel Xeon).", "r²SCAN response to a field in VASP, 4 runs (100 to 103 atoms): 812 to 1,146 s each on 16 vCPUs (AMD EPYC).", "r²SCAN+rVV10 force constants in VASP, 4 runs (100 to 103 atoms): 398 to 527 s each on 16 vCPUs (AMD EPYC, Intel Xeon).", "r²SCAN+rVV10 elastic constants in VASP, 6 runs (98 to 103 atoms): 512 to 840 s each on 16 vCPUs (AMD EPYC, Intel Xeon).", "HSE06 levels in VASP, 4 runs (100 to 103 atoms): 141 to 181 s each on 16 vCPUs (AMD EPYC).", "r²SCAN optical spectrum in VASP, 4 runs (100 to 103 atoms): 244 to 407 s each on 16 vCPUs (AMD EPYC, Intel Xeon)."]}